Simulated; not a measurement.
{"formula": "Sc8AlC4", "space_group": "I4/m", "property": "relaxed structure and formation energy", "method": {"name": "r²SCAN", "program": "dft", "known_error": "On alloys and other crystals with few anions or none in our tests, it missed measured formation enthalpies by 0.05 eV per atom and volumes by 1.5% on average. Its competing phases and elements may have used any of our builds. Put on one zero, their energies agreed within 0.13 meV per atom in nine of ten, but about one magnetic run in fifty ended in another state."}, "notes": ["A learned potential took the relaxation's first steps, and DFT finished it. No distortion of lower symmetry was looked for, except any that an order of spins or orbitals brings, so the crystal may be unstable against one.", "The hull is built from a list of measured and predicted phases of these elements, in the same method. Most of those were relaxed by a learned potential and then loosely by DFT, which in a few left the potential's cell as it was.", "In our tests the cohesive energies of 22 transition metals missed by 0.4 eV per atom on average, and a compound carries its elements' errors in proportion.", "The states at the Fermi level are averaged over about 0.1 eV.", "A label such as Sc1 counts that element's sites, in the structure's order.", "The formation energy is relative to hcp Sc (ferromagnetic in r²SCAN, unlike the real metal; the moments lower that metal by about 40 meV per Sc atom), fcc Al and graphite.", "Our list of phases has no other structure of this formula, so none was compared."], "caution": "Some of these results are doubtful; see the notes after them.", "values": {"formation_energy_eV_per_atom": -0.543, "energy_above_hull_meV_per_atom": 97, "cohesive_energy_eV_per_atom": 5.64, "band_gap_eV": 0.0, "states_at_fermi_level_per_eV_per_atom": 0.58, "unenhanced_sommerfeld_coefficient_mJ_per_K2_per_mol_of_atoms": 1.36, "density_g_per_cm3": 3.23, "volume_Å3_per_atom": 17.19, "magnetic_order": "ferromagnetic", "kind_of_order_is_decided_in_this_method": true, "net_moment_μB_per_formula_unit": 1.78, "dimensions_of_bonding": 3, "is_polar": false, "nearest_neighbours_Å": {"Sc–C": 2.27, "Sc–Al": 3.23}, "neighbours": {"Sc1": "3 C at 2.27 Å and 11 Sc at 3.08 to 3.39 Å", "Sc2": "3 C (1 at 2.28 and 2 at 2.31 Å), 9 Sc at 3.08 to 3.39 Å and 2 Al at 3.23 Å", "Al": "8 Sc at 3.23 Å", "C": "6 Sc (3 at 2.27, 1 at 2.28 and 2 at 2.31 Å) [CSc₆ octahedron, angles 85 to 97°]"}, "shortest_distances_of_other_pairs_Å": {"Al–Al": 3.39}, "lowest_mixture_of_other_formulas": [{"formula": "Sc3AlC", "space_group": "Pm-3m", "share_of_atoms": 0.385, "formation_energy_eV_per_atom": -0.695, "structure_is_from": "the Materials Project"}, {"formula": "Sc2C", "space_group": "R-3m", "share_of_atoms": 0.346, "formation_energy_eV_per_atom": -0.579, "structure_is_by_analogy": true}, {"formula": "Sc4C3", "space_group": "I-43d", "share_of_atoms": 0.269, "formation_energy_eV_per_atom": -0.641, "structure_is_from": "the Materials Project"}], "energy_above_that_mixture_meV_per_atom": 97}, "structure": {"cell": {"a": 11.483, "c": 3.39}, "sites": [["Sc", "8h", 0.0436, 0.3403, 0], ["Sc", "8h", 0.3118, 0.3513, 0], ["Al", "2a", 0, 0, 0], ["C", "8h", 0.1534, 0.675, 0]], "relaxed_in": "r²SCAN", "before_relaxation": {"source": "a calculated one from the Alexandria database", "space_group": "I4/m", "cell": {"a": 11.511, "c": 3.39}, "sites": [["Sc", "8h", 0.0438, 0.3398, 0], ["Sc", "8h", 0.3118, 0.3514, 0], ["Al", "2a", 0, 0, 0], ["C", "8h", 0.1532, 0.6752, 0]]}}, "notes_on_the_results": {"notes": ["Through its 3 C, Sc1 shares an edge with 1 Sc, and corners with 13 Sc (Sc–C–Sc 89 to 179°). Through its 3 C, Sc2 shares edges with 3 Sc, and corners with 9 Sc (Sc–C–Sc 91 to 179°). That count leaves out Al.", "DFT often gives a metal weak moments that the real one lacks, so this one's may not be real."]}, "run_times": {"relaxation_and_ground_state": ["The learned potential PET-MAD, first guess at the structure, which DFT may not use (13 atoms): 13 s on 4 vCPUs (Intel Xeon).", "r²SCAN single point, 5 runs (13 atoms): from 9 s (135 k-points, light settings) to 25 s (135 k-points, spin-polarised, light settings) on 4 vCPUs (AMD EPYC), summing to 86 s.", "r²SCAN single point, 9 runs: from 6 s (13 atoms, 540 k-points) to 39 s (13 atoms, 135 k-points, spin-polarised, light settings) on 16 vCPUs (AMD EPYC), summing to 2.8 min.", "r²SCAN relaxation, 3 runs (13 atoms): from 9 s (192 k-points, 4 steps) to 22 s (192 k-points, spin-polarised, 6 steps) on 16 vCPUs (AMD EPYC), summing to 48 s.", "r²SCAN single point with band energies (13 atoms, 540 k-points, bands at 168 k-points, spin-polarised): 27 s on 16 vCPUs (AMD EPYC).", "Together these used 71 vCPU-minutes."]}}